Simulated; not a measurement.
{"step": "O2* → 2 O*", "covered_by": "CO*, 6 in the cell, or 5.9 a nm²", "face": "Ru(0001)", "about": "Part of a network of reactions for the thermal atomic layer deposition of Ru on itself. The slab was cut from the crystal at rev-vdW-DF2's lattice (a = 2.711, c = 4.276 Å), and is 6.4 Å thick, with its lowest 50% of atoms held. In rev-vdW-DF2's tests of this slab with Cl, CO and an adatom, a finer k-mesh than the energies' moved an energy of adsorption by up to 0.01 eV (0.5%), a wider cell (where the site was the same) by 0.01 eV (0.6%), and more held layers by 0.07 eV (3.3%), where the percentages are of those energies' mean size.", "method": "Plane-wave PAW DFT in our DFT code. rev-vdW-DF2 made the structures and vibrations, from starts that learned potentials proposed, and r²SCAN+rVV10, optB88-vdW and RPBE are single points on those structures. optB88-vdW is close kin to rev-vdW-DF2, so their agreement shows little. RPBE has no dispersion, so it binds large fragments too weakly, to the slab and to each other. A star marks what is adsorbed. Energies are electronic, with no zero-point energy unless they say so. PET-MAD ran with D3 dispersion. The slab is Ru64, with its lowest 32 atoms held, in a cell of 1.02 nm² by 22.5 Å, with a dipole correction. Its k-mesh is 2×2 shifted for structures and 3×3 shifted for energies, which are extrapolated from a Gaussian smearing of 0.2 eV. Each energy had a search for lower electronic states. rev-vdW-DF2's also tested for a magnet, and the other methods have spin only where it found one. In a bond or a structure the slab's atoms are marked (s) and the layer's (l), and z is from the slab's highest atom under the layer alone. Atoms count as bonded within 1.22 times the sum of their covalent radii plus 0.1 Å, and hollows of different stacking aren't told apart. Wavenumbers are with the slab held still, so by the reduced mass the stretch of a bond to one of its atoms is too low, by up to about half where that atom is much the lighter. The layer is held still too, so the stretch of a heavy atom's bond to one of its light atoms can be several times too low. The layer's copies are spectators, and whatever the equation names is added to them. Every structure has that same count, which stay whole on the slab but are arranged anew, and its energy is taken against the layer alone, as its own search arranged it, which needn't be the lowest way. What is added can squeeze the spectators into the rest of a small cell, which can cost more than on a wide face at this coverage. Only a metal atom that is added, bare or in a complex, may bond to spectators, and not if one of its ligands is their like. Any other bond to one counts as another species, and so as another step. Whether such a layer would form, or last at a process's temperature, isn't tested here. Each reactant and product is at its lowest found, in a cell of its own with the whole layer. But O2* was sought by landing the free molecule, so a lower form may lie behind a barrier. A path may pass through such a form, and the values still count from the given one.", "the_layer_alone_in_rev-vdW-DF2": {"copies_by_their_bonds": {"C to 1 Ru": 6}}, "search": "The learned potential PET-MAD began 18 scans and 40 guesses with the bonds half made, tried tops in 112 further arrangements of the spectators, and refined the lowest. DFT tried 4 of its lowest paths, and a lower one may exist. Moves between sites, of the spectators too, are taken to be faster than the step.", "known_errors": ["Against 15 barriers of small molecules on Ru, Rh, Ir and NiAl, derived from measurements (three are those of functionals that match molecular beams, one of them RPBE), the mean absolute error was 0.41 eV (46% of the mean size) in rev-vdW-DF2, 0.50 (55%) in r²SCAN+rVV10, 0.35 (39%) in optB88-vdW and 0.16 (18%) in RPBE. On average rev-vdW-DF2 put the 7 from the gas 0.56 eV (77%) too low, the 5 splittings on the surface 0.29 eV (31%) too low and the 3 recombinations 0.28 eV (22%) too high. In rev-vdW-DF2, 29 differences between them of over 0.2 eV (0.87 on average) were 58% off, and 86% had the right sign. So rev-vdW-DF2 missed our pass mark (0.2 eV and 25%, with differences under 50% off and 85% right in sign). RPBE met it. Trends between faces are barely tested. No measured case had a halogen, a precursor or a large ligand, or was on Mo or a silicide.", "That check is of clean faces. Among spectators only two values were checked, water's binding among O on Ru and CO's barrier to burning among O on Rh (with 0.44 of a layer, against the measured 0.5), and the mean absolute error was 0.18 eV (20% of the mean size) in rev-vdW-DF2, 0.33 (37%) in r²SCAN+rVV10, 0.18 (21%) in optB88-vdW and 0.27 (30%) in RPBE. These are too few for a pass.", "A lower arrangement may exist. A fragment that is no step's reactant has seldom had such a start.", "Of 161 random states and tops on covered faces, a search twice as long from another seed found one lower by over 0.1 eV for 29 (18%), by 1.12 eV at most, and only a higher one for 25. It found one for 1 of the 2 that had none.", "In 14 random cases with no spin in the narrower cells, VASP's r²SCAN+rVV10 gave the saddles' heights over their two ends within 0.008 eV of this program's on average (1.0% of their mean size), and 0.04 eV at worst."], "outcome": "On the lowest proposed path DFT found no saddle, and its start relaxed straight to the products. The top is no stationary point: DFT relaxed it with its reacting coordinates held where PET-MAD's path was highest, and with springs on any other bond within the adsorbate that was about to part.", "top_above_the_reactants_eV": {"covered": {"rev-vdW-DF2": 0.07, "r²SCAN+rVV10": 0.06, "optB88-vdW": 0.07, "RPBE": 0.09, "range": "0.03 eV, of values near zero (0.01 eV without RPBE)"}}, "top_above_the_free_molecule_eV": {"covered": {"rev-vdW-DF2": -2.18, "r²SCAN+rVV10": -2.16, "optB88-vdW": -2.21, "RPBE": -1.21, "range": "1.00 eV, 52% of their mean size (0.05 eV without RPBE)", "signs": "agree"}}, "top_above_the_products_eV": {"covered": {"rev-vdW-DF2": 3.64, "r²SCAN+rVV10": 3.89, "optB88-vdW": 3.62, "RPBE": 3.45, "range": "0.44 eV, 12% of their mean size (0.27 eV without RPBE)"}}, "reaction_energy_eV": {"covered": {"rev-vdW-DF2": -3.57, "r²SCAN+rVV10": -3.83, "optB88-vdW": -3.55, "RPBE": -3.36, "range": "0.47 eV, 13% of their mean size (0.28 eV without RPBE)", "signs": "agree"}}, "rates": {"about": "By transition-state theory, at kT/h over the highest in free energy of the top and the two sides, with no tunnelling, diffusion or count of equivalent paths. Where two fragments meet, a constant is per site, and is to be multiplied by both coverages. The adsorbate's atoms vibrate harmonically on a rigid slab, with imaginary modes and those under 50 cm⁻¹ raised to that, which understates the entropy of what is loosely bound. They leave out the layer's own vibrations and the entropy of its arrangements.", "°C": [200, 300, 400], "forward": {"rev-vdW-DF2_zero_point_change_to_the_top_eV": -0.01, "rev-vdW-DF2_prefactor_over_the_top_at_300_°C_per_s": "3.8e+12", "log10_rate_constant_per_s": {"rev-vdW-DF2": [12.0, 12.1, 12.2], "r²SCAN+rVV10": [12.1, 12.2, 12.3], "optB88-vdW": [12.0, 12.1, 12.2], "RPBE": [11.8, 11.9, 12.0], "range": [0.3, 0.3, 0.3], "range_without_RPBE": [0.1, 0.1, 0.1]}}, "backward": {"rev-vdW-DF2_zero_point_change_to_the_top_eV": -0.04, "rev-vdW-DF2_prefactor_over_the_top_at_300_°C_per_s": "1.5e+13", "log10_rate_constant_per_s": {"rev-vdW-DF2": [-25.2, -18.5, -13.7], "r²SCAN+rVV10": [-27.9, -20.6, -15.6], "optB88-vdW": [-25.0, -18.3, -13.6], "RPBE": [-23.2, -16.8, -12.3], "range": [4.7, 3.8, 3.3], "range_without_RPBE": [2.9, 2.3, 2.0]}}, "from_the_gas": {"about": "Of an ideal gas that is trapped at every collision, and then either leaves or takes this step, on 15 sites a nm². It assumes a free way to where the path begins, which may be a ready hole in the layer, so the real chance may be orders of magnitude lower.", "collisions_per_site_and_s_at_10_Pa": [14000.0, 13000.0, 12000.0], "log10_chance_per_collision_if_the_way_in_is_free": {"rev-vdW-DF2": [0.0, 0.0, 0.0], "r²SCAN+rVV10": [0.0, 0.0, 0.0], "optB88-vdW": [0.0, 0.0, 0.0], "RPBE": [0.0, 0.0, 0.0], "range": [0.0, 0.0, 0.0], "range_without_RPBE": [0.0, 0.0, 0.0]}}}, "in_rev-vdW-DF2": {"apart": {"O2*": "O to 1 Ru; O to 2 Ru", "O*": "O to 3 Ru"}, "along_the_path": {"top": {"eV_against_the_top_on_the_structures_mesh": 0.0, "parting_O1–O2_Å": 1.47, "bonded": "O to 1 Ru; O to 2 Ru"}, "after": {"eV_against_the_top_on_the_structures_mesh": -2.87, "parting_O1–O2_Å": 2.9, "bonded": "O to 3 Ru (×2)"}}, "at_the_top": {"bonds_to_the_slab_Å": {"O1–Ru(s)": [1.96], "O2–Ru(s)": [2.11, 2.11]}, "own_bonds_Å": {"O1–O2": 1.47}, "bader_charge_e": -0.87, "bader_charges_e": {"O1": -0.41, "O2": -0.46}, "work_function_eV": {"the_layer_alone": 6.17, "with_it": 6.27}, "wavenumbers_cm-1": "135 199 253 362 462 587", "to_the_nearest_spectators_Å": ["O1–C(l) 3.14", "O1–C(l) 3.23", "O2–C(l) 3.85"], "structure_Å": "O1 0.00 0.00 1.73; O2 0.24 -1.44 1.56; Ru(s) 0.26 0.74 -0.07; Ru(s) -1.05 -1.64 -0.10; Ru(s) 1.57 -1.63 -0.07; C(l) 2.97 1.02 1.85; C(l) -0.86 3.11 1.86; C(l) -2.39 -4.23 1.86"}}, "notes": ["On the clean face's lowest proposed path DFT found no saddle, as it only falls towards the products, so there is no top to compare."], "doubts": ["The barrier to getting through the layer from the gas has no estimate here, and may be what limits this step.", "Some of these results are doubtful; see the notes after them."], "notes_on_the_results": {"doubts": ["In rev-vdW-DF2 4 of 6 starts of O2* didn't stay as they were. The lowest of those became 2 O*, 2.84 eV below the given state, which may be short-lived."]}, "run_times": ["a search for a fragment's layers with the learned potential PET-MAD (104 atoms): 2,716 s on 16 vCPUs (AMD EPYC).", "anneals by molecular dynamics, and relaxations with a learned potential, and not DFT (76 atoms): 101 s on one shared H100.", "relaxations with a learned potential, and not DFT (76 atoms): 2 s on one shared H100.", "rev-vdW-DF2 relaxation of a slab in our DFT code, 4 runs (76 atoms): 64 to 133 s each on 16 vCPUs (AMD EPYC).", "rev-vdW-DF2 single point on a slab in our DFT code, with a search for lower electronic states, 3 runs (76 to 78 atoms): 46 to 279 s each on 16 vCPUs (AMD EPYC).", "a search for a fragment's poses with the learned potential PET-MAD (66 atoms): 117 s on 16 vCPUs (AMD EPYC).", "a search for a step's saddles with the learned potential PET-MAD, 2 runs (66 to 78 atoms): 475 to 1,321 s each on 16 vCPUs (AMD EPYC).", "a search for a fragment's poses among spectators with the learned potential PET-MAD (78 atoms): 228 s on 16 vCPUs (AMD EPYC).", "rev-vdW-DF2 search for a saddle and its ends in our DFT code, with the learned potential PET-MAD choosing the steps (78 atoms): 540 s on 16 vCPUs (AMD EPYC).", "r²SCAN+rVV10 single point on a slab in our DFT code, with a search for lower electronic states, 2 runs (76 to 78 atoms): 111 to 134 s each on 16 vCPUs (AMD EPYC).", "optB88-vdW single point on a slab in our DFT code, with a search for lower electronic states, 2 runs (76 to 78 atoms): 48 to 101 s each on 16 vCPUs (AMD EPYC, Intel Xeon).", "RPBE single point on a slab in our DFT code, with a search for lower electronic states, 2 runs (76 to 78 atoms): 41 to 163 s each on 16 vCPUs (AMD EPYC, Intel Xeon).", "rev-vdW-DF2 force constants of an adsorbate by finite differences in our DFT code (78 atoms): 318 s on 16 vCPUs (Intel Xeon)."]}